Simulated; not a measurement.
{"film": "amorphous In–Ga–Zn oxide (In:Ga:Zn = 1:1:2)", "defect": "one added H", "method": "Plane-wave PAW DFT in VASP 6.6.1, with the potentials In_d, Ga_d_GW, Zn, O and H, at 450 eV, in a periodic amorphous cell of about 72 metal atoms, made self-consistent at the one k-point (¼, ¼, ¼). Each run begins with a rough one in PBEsol, which in a charged cell gives a BRMIX warning, as it starts from neutral atoms. Every run is a single point at a structure that r²SCAN relaxed in our DFT code, in a cell that a learned potential had quenched. A defect's structure is a minimum from a search about one site. It needn't be the lowest there, nor its charge the stable one. The cell has one defect for about 100 O, and a uniform background cancels any charge. Its O are matched to the perfect film's by the least movement, which also names any vacant site, and a distance from the defect is from the nearest of that site and its H. r²SCAN and LAK are meta-GGAs, and HSE06 is a screened hybrid. A shift is a core electron's binding energy, as XPS sees it, less its element's mean in the perfect cell. An initial-state shift has no hole, and is that of the depth of r²SCAN's 1s level, for the metals too. A shift with the hole comes from the cost in total energy of taking an electron from one atom's O 1s, In 3d, Ga 2p or Zn 2p shell and out of the cell, while the valence electrons relax, without spin, and the atoms and the other core electrons are held. That cost less the 1s level's depth is set against its mean over eight O, or two atoms of that metal, drawn at random from the perfect cell, and the difference is added to the initial-state shift. A defect's cell is aligned with the perfect one on the levels of the half of the atoms that lie furthest from the defect. The atoms described are any hydroxyl's O, the nearest metal to any H on metal and, where electrons are trapped, the nearby metal or pair of metals whose spheres gain most s electrons in r²SCAN. Beside an H, those must also match the metals that hold the electrons in our DFT code. If that leaves no O or no metal, the most changed one is added, which is that within 4 Å whose 1s level the defect moves most, up or down. In, Ga and Zn count as bonded to O within 2.65, 2.35 and 2.5 Å, and to H within 2.45, 2.2 and 2.25, and H to O within 1.3.", "film's_making": "The film is modelled by 8 cubic, periodic and stoichiometric cells of 162 atoms, with no surface and no hydrogen of their own. A learned potential cooled each from a melt, at 30 K/ps from 1,900 to 700 K, at no pressure. Most compositions were cooled more slowly, but those like this one then tend to crystallise. r²SCAN relaxed the cells to zero pressure, though a cube keeps a shear stress of about 1 GPa, and aged them: it put a vacancy (neutral, and +2) or a proton at each O, or a hydride beside each metal atom, relaxed, undid that and relaxed again, and kept any form that was over 0.04 eV lower with no O–O or metal–metal bond. A wider search can still find lower ones. A sputtered or ALD film isn't made so, and its structure may differ.", "known_errors": "An initial-state shift can have the wrong sign beside a defect: in our first 450 or so defects, r²SCAN's hole added 0.4 to 1.0 eV at a hydroxyl, and took 0.3 to 1.0 eV from a metal with trapped electrons, 0.2 ± 0.1 from a hydride's metal and 0.1 ± 0.2 from an O beside a vacancy. Beside a charged defect that was alone, with no free carriers, the shifts would be roughly 0.2 eV higher for each positive charge and lower for each negative one, which can be 100% of them, and that isn't added. The few drawn atoms leave the zero of the shifts with a hole unsure by about 0.04 eV, or 8% of a shift of 0.5 eV. In five defects' cells, a cutoff of 600 eV or four k-points moved r²SCAN's shifts by at most 0.01 eV, or 2% of their mean size. Between gases, such shifts were within about 5% of those of PySCF with all electrons, though each metal had only two or three gases. No larger cell was tried, and no second code has repeated a film.", "lab_check": "Against hydroxyls' measured O 1s shifts in eight crystalline hydroxides and oxyhydroxides, r²SCAN's were 14% (0.16 eV) off on average, mostly too small, which passes our bar of 25%. LAK's and HSE06's were 12% off. In amorphous InGaZnO₄, ZnGa₂O₄ and ZnAl₂O₄, seven separations of O 1s from a metal's line, less the same in that metal's own oxide, were 92% (0.23 eV) off in r²SCAN, which misses that bar, though the sources themselves scatter by 0.1 to 0.3 eV. The shifts of metal–metal bonds in GaSe and InSe had the right sign and were 33% too small, but are too few for a test. No shift at a vacancy or a hydride was checked.", "series": "XPS shifts: added H atoms in amorphous In–Ga–Zn oxide (In:Ga:Zn = 1:1:2)", "cell": {"name": "cell 3, site 120", "atoms_with_no_defect": "In18 Ga18 Zn36 O90", "side_Å": 12.61, "film's_density_g/cm³": 5.67}, "charge": "−1", "hydrogen_is": "H on metal", "atoms_within_4_Å_of_the_defect_or_described_below,_by_their_numbers_in_this_cell,_xyz_in_Å": "H 162: 0.00 0.00 0.00; Zn 44: 0.50 1.01 1.23; In 5: -0.58 -1.46 -1.07; Zn 55: -0.47 1.68 -1.46; O 73: -1.22 1.94 0.62; O 100: 1.51 -1.25 -1.56; O 120: 1.75 -0.44 1.86; O 156: -1.29 0.18 -2.32; O 127: -0.26 -2.71 0.80; O 97: 1.55 1.79 -1.69; Zn 52: 2.65 0.30 -1.25; Ga 18: -2.43 1.03 1.68; O 143: -2.08 -0.79 2.20; O 119: -2.47 -1.96 -0.38; Zn 43: 1.09 -2.18 2.06; O 92: 1.73 2.71 0.88; O 76: 0.43 1.55 3.20; Ga 35: -2.13 -2.65 1.34; O 141: -0.14 3.67 -1.29; O 93: 3.85 0.73 0.34", "about_this_form": ["This form came from a search for H on metal, which usually isn't the lowest at this charge: in r²SCAN a hydroxyl beside a metal–metal bond is often lower.", "The film doesn't go back once this defect is undone, so its changes include a lasting rearrangement."], "atoms": [{"line": "O 1s of atom 73", "is": "the most changed O within 4 Å", "neighbours_(and_how_many_O_each_metal_has)": "Ga at 1.85 Å (4 O), Zn at 1.99 Å (4 O), Zn at 2.04 Å (4 O), Zn at 2.22 Å (4 O)", "from_the_defect_Å": 2.37, "in_the_perfect_film": "Ga at 1.87 Å (4 O), Zn at 1.89 Å (4 O), Zn at 2.12 Å (4 O), Zn at 2.23 Å (4 O)", "moved_from_there_Å": 0.24, "initial-state_shift_in_r²SCAN_eV": -0.15, "of_which_the_change_from_the_perfect_film_eV": -0.59, "shift_with_the_hole_eV": {"r²SCAN": -0.2, "LAK": -0.22, "HSE06": -0.21}}, {"line": "Zn 2p of atom 44", "is": "the nearest metal to an H on metal", "neighbours": "O at 2.02, 2.04, 2.04 and 2.13 Å; H at 1.67 Å; nearest metal Zn at 2.82 Å", "from_the_defect_Å": 1.66, "in_the_perfect_film": "O at 1.88, 1.89, 2.01 and 2.07 Å; nearest metal Zn at 2.76 Å", "moved_from_there_Å": 0.26, "initial-state_shift_in_r²SCAN_eV": 0.3, "of_which_the_change_from_the_perfect_film_eV": 0.08, "shift_with_the_hole_eV": {"r²SCAN": -0.09, "LAK": -0.13, "HSE06": -0.11}}], "other_atoms_within_4_Å": {"columns": "the atom (and its neighbours), its distance from the defect in Å, its initial-state shift in r²SCAN, and the change in that from the perfect film, in eV", "rows": ["In 5 (5 O and 1 H, was 5 O) 1.90 -0.20 -0.29", "Zn 55 (4 O) 2.27 0.32 -0.25", "O 100 (In2Zn2) 2.50 -0.28 -0.30", "O 120 (InZn3, was InZn2) 2.60 -0.16 0.31", "O 156 (In2Zn) 2.66 -0.35 -0.41", "O 127 (InGaZn2) 2.84 0.04 -0.12", "O 97 (GaZn3) 2.91 -0.25 -0.07", "Zn 52 (4 O) 2.94 -0.01 -0.10", "Ga 18 (4 O) 3.13 0.23 -0.08", "O 143 (Ga3) 3.13 0.67 0.02", "O 119 (In2Ga) 3.17 -0.46 -0.20", "Zn 43 (4 O) 3.19 0.25 0.13", "O 92 (Ga2Zn2) 3.34 0.43 0.13", "O 76 (InZn3) 3.58 -0.32 0.11", "Ga 35 (5 O) 3.65 0.42 -0.03", "O 141 (GaZn3) 3.89 -0.21 -0.12", "O 93 (GaZn3) 3.93 0.35 0.00"]}, "initial-state_shifts_in_r²SCAN_of_the_cell's_90_O": {"mean_change_from_the_perfect_film_of_the_12_within_4_Å_eV": -0.1, "greatest_eV": {"here": 0.85, "at_the_same_sites_in_the_perfect_film": 0.83}, "number_over_+0.8_eV": {"here": 1, "at_the_same_sites_in_the_perfect_film": 1}}, "rough_addition_to_the_shifts_beside_the_defect_if_it_were_alone,_with_no_background_or_free_carriers,_as_a_point_charge_in_the_film's_calculated_static_permittivity_eV": -0.23, "mean_seconds_for_one_hole_on_16_vCPUs,_with_the_last_two_starting_from_r²SCAN's_orbitals": {"the start in PBEsol": 232, "r²SCAN": 432, "LAK": 470, "HSE06": 2566}, "run_times": ["r²SCAN ground state, with core levels and field gradients, in VASP, 2 runs (162 to 163 atoms): 491 to 626 s each on 16 vCPUs (AMD EPYC, Intel Xeon).", "single points with a core hole in r²SCAN, then LAK, then HSE06, in VASP, 2 runs (163 atoms): 3,114 to 4,289 s each on 16 vCPUs (AMD EPYC, Intel Xeon).", "LAK ground state, with core levels and field gradients, in VASP (163 atoms): 632 s on 16 vCPUs (Intel Xeon).", "HSE06 ground state, with core levels and field gradients, in VASP (163 atoms): 3,820 s on 16 vCPUs (AMD EPYC)."]}